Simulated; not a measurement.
{"formula": "K5V3Br12", "space_group": "P-62m", "property": "magnetic ordering temperature, exchange couplings and magnons", "method": {"name": "r²SCAN linear response, with a classical Monte Carlo", "program": "The DFT code and UppASD 6.0.2"}, "notes": ["These values belong to the calculated collinear order, which may well not be the real one, and another order would have others.", "The spins are turned slightly, with all the electrons free to relax, and the energy is mapped on E = −Σ J e·e over pairs of unit vectors, so a positive J favours parallel spins.", "The response leaves out the U with which the crystal was relaxed.", "The Curie–Weiss temperature is much rougher than an ordering temperature, and can have the wrong sign where couplings compete.", "A coupling's neighbours are the number of such pairs that an atom of its first site has, on average.", "The remaining notes are on the crystal's structure and ground state.", "r²SCAN+U+rVV10 can choose the wrong magnetic order, or give one to a crystal that really has none."], "caution": "Some of these results are doubtful; see the notes after them.", "values": {"curie_temperature_K": 19, "mean_field_temperature_K": 92, "curie_weiss_temperature_K": 92, "model_keeps_the_order": true, "magnon_bandwidth_meV": 36, "spin_wave_stiffness_meV_Å2": 17, "exchange_stiffness_pJ_per_m": 0.09, "mean_spins_with_what_they_induce_μB": {"V": 2.67}, "chief_couplings": [{"pair": "V–V", "distance_Å": 4.01, "neighbours": 2, "J_meV": 11.9}, {"pair": "V–V", "distance_Å": 7.45, "neighbours": 2, "J_meV": 0.11}, {"pair": "V–V", "distance_Å": 8.02, "neighbours": 2, "J_meV": -0.34}, {"pair": "V–V", "distance_Å": 8.59, "neighbours": 8, "J_meV": 0.02}]}, "structure": {"cell": {"a": 13.069, "c": 4.01}, "sites": [["K", "2c", "1/3", "2/3", 0], ["K", "3f", 0.2833, 0, 0], ["V", "3g", 0.6708, 0, 0.5], ["Br", "3f", 0.5381, 0, 0], ["Br", "3f", 0.8076, 0, 0], ["Br", "6k", 0.2122, 0.442, 0.5]], "relaxed_in": "r²SCAN+U+rVV10 (U = 1 eV on V)", "starting_structure": "a guess, made by putting other elements into another crystal's structure, and relaxing or resizing it with learned potentials"}, "ground_state": {"method": "r²SCAN+U+rVV10", "program": "dft", "energy_above_hull_meV_per_atom": 8, "magnetic_order": "ferromagnetic", "kind_of_order_is_decided_in_this_method": false}, "notes_on_the_results": {"notes": ["An oxide or a halide without a gap is often a false metal, whose couplings can be far from the real crystal's.", "In this calculation it is a metal.", "All of one atom's couplings add up to: V +23.7 meV. The model fades them out between 12 and 24 Å, and each sum is of the faded ones, though the chief couplings are given whole.", "In the model this order is stable against every small turn, so no spiral, canting or other order lies lower.", "The magnons are from linear spin-wave theory without anisotropy. Their stiffness is the geometric mean of three principal values that run from 6.1 to 130 meV Å². The higher magnons would be broadened by the electrons' spin flips.", "The response is on a k-mesh of 192 points, with a smearing of 0.1 eV.", "A metal's distant couplings converge slowly. In our test on 142 metals of up to 16 atoms, by the force theorem, a k-mesh 1.5 times as fine, with the couplings faded out by 36 Å, changed the mean-field temperature by a median 1%. It changed those stiffnesses and magnon speeds that we would give as values by a median 3%, and one in ten by over 14%, and it reversed the order's stability against small turns in 9 of the metals.", "The remaining notes are on the crystal's structure and ground state.", "The magnetic order is undecided, since the lowest states are too close to rank with confidence.", "The crystal comes out as a metal with its U, which suits insulators: a U favours moments, and an order of charges or orbitals that would open a gap can be missed."]}, "run_times": {"this_property": ["r²SCAN single point (20 atoms, 28 k-points, spin-polarised, light settings): 60 s on 4 vCPUs (Intel Xeon).", "r²SCAN single point with exchange couplings (20 atoms, 192 k-points, spin-polarised): 7.5 min on 16 vCPUs (Intel Xeon).", "UppASD, classical Heisenberg Monte Carlo temperature scan with the model's ground state and spin waves (3 spins and 447 couplings per cell, supercells of some thousands of spins): 2.2 min on 2 vCPUs (AMD EPYC).", "Together these used 2.1 vCPU-hours."]}}